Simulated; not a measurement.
{"formula": "Mg6ZnCoO8", "space_group": "P4/mmm", "property": "effective masses", "method": {"name": "r²SCAN+U without spin–orbit coupling or phonons, as the bare bands' conductivity masses, averaged over each edge's carriers at 300 K", "program": "The DFT code and BoltzTraP2 26.3.1"}, "notes": ["A carrier's mass is the harmonic mean over directions.", "The distance to the next band is the least at one k-point, among the states within 0.1 eV of the edge.", "The masses are averaged over magnetic domains.", "The moments are held in their order, which a real crystal may have lost at 300 K. Another order, even of nearly the same energy, can halve or double a heavy mass.", "Values are capped at 50 mₑ. A heavier mass is only rough, and the interpolation's noise can make it far too light.", "The calculated cell is nearly 16 copies of a smaller one. That folds the bands, so the next band can be the same one, brought from another wavevector.", "These masses can depend strongly on the U, and with the same U two codes differed by a quarter in one of our tests. Real carriers in such a crystal may hop as small polarons, which are left out.", "The remaining notes are on the crystal's structure and ground state.", "In our tests on oxides, the gap in r²SCAN with a U missed measured ones by 0.5 eV on average, and was about as often too wide as too narrow.", "r²SCAN+U can choose the wrong magnetic order, or give one to a crystal that really has none."], "caution": "Some of these results are doubtful; see the notes after them.", "structure": {"cell": {"a": 4.223, "c": 8.436}, "sites": [["Mg", "1a", 0, 0, 0], ["Mg", "1c", 0.5, 0.5, 0], ["Mg", "4i", 0, 0.5, 0.2506], ["Zn", "1b", 0, 0, 0.5], ["Co", "1d", 0.5, 0.5, 0.5], ["O", "2e", 0, 0.5, 0.5], ["O", "2f", 0, 0.5, 0], ["O", "2g", 0, 0, 0.2477], ["O", "2h", 0.5, 0.5, 0.2476]], "relaxed_in": "r²SCAN+U (U = 2.3 eV on Co)", "starting_structure": "a calculated one from the Alexandria database"}, "values": {"electron_mass_mₑ": "over 50", "electron_masses_by_direction_mₑ": {"in the ab plane": 46, "along c": "over 50"}, "electron_density_of_states_mass_mₑ": 20, "effective_density_of_conduction_states_at_300_K_per_cm3": 2.2e+21, "distance_to_the_next_conduction_band_of_its_spin_eV": 0.23, "hole_mass_mₑ": 4.1, "hole_masses_by_direction_mₑ": {"in the ab plane": 2.8, "along c": "over 50"}, "hole_density_of_states_mass_mₑ": 5.7, "effective_density_of_valence_states_at_300_K_per_cm3": 3.5e+20, "distance_to_the_next_valence_band_of_its_spin_eV": 0.03}, "ground_state": {"method": "r²SCAN+U", "program": "dft", "energy_above_hull_meV_per_atom": 14, "magnetic_order": "antiferromagnetic"}, "notes_on_the_results": {"notes": ["Electrons: 46.3 mₑ in the ab plane and 1300 along c, with a harmonic mean of 68. Their density-of-states mass, with all bands and valleys, is 19.7 mₑ. At the edge's own wavevector, the next band of its spin lies 1.29 eV higher. Among the states within 0.1 eV of the edge, that vertical distance falls to about 0.23 eV.", "Holes: 2.81 mₑ in the ab plane and 77 along c, with a harmonic mean of 4.14. Their density-of-states mass, with all bands and valleys, is 5.75 mₑ. At the edge's own wavevector, the next band of its spin lies 0.04 eV lower. Among the states within 0.1 eV of the edge, that vertical distance falls to about 0.03 eV."], "on_the_method": {"known_error": "We have no test on magnets or on bands as narrow as its electrons' and holes', whose masses depend strongly on the functional and the U, and whose real carriers often hop as small polarons."}}, "run_times": {"this_property": ["r²SCAN+U single point with band energies, 5 runs (32 atoms, 140 k-points, spin-polarised): from 31 s (bands at 63 k-points) to 1.9 min (bands at 320 k-points) on 16 vCPUs (AMD EPYC), summing to 6.3 min.", "BoltzTraP2, band interpolation and Boltzmann transport (32 atoms, 12 bands, 569 irreducible k-points): 7 s on 4 vCPUs (AMD EPYC).", "Together these used 1.7 vCPU-hours."]}}